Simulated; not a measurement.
{"formula": "BaSi2P2", "space_group": "P4_2mc", "property": "point defect", "of": {"defect": "N on P's site"}, "method": {"name": "r²SCAN supercell at one k-point, searched from several starting structures in PBEsol, corrected for its size, and set against HSE06's band edges", "program": "VASP 6.6.1, with our DFT code for the band edges and the permittivity, and pydefect 0.10.1 for the correction"}, "notes": ["Charges from +2 to −2 were calculated, in a supercell of 60 atoms whose images lie 10.6 Å apart. There, at one mean-value k-point, away from Γ, VASP relaxed 17 defect structures with PBEsol, and then, with r²SCAN, the best at each charge that the defect held. A relaxation stops, often at its first step in the second functional, once it is predicted to gain under 4 meV more in the first or 8 meV in the second, and that gain is counted. One that runs out of steps may have up to 50 meV left. The size correction (after Kumagai and Oba) uses a static permittivity of 14.7 to 16.7 by axis.", "N₂ is taken as no richer than at 1000 K and 1 bar, and all else is at 0 K.", "An electron that might trap itself beside it wasn't sought. Only the nearest neighbours are listed, so longer bonds may be left out."], "caution": "Some of these results are doubtful; see the notes after them.", "values": {"host_band_gap_eV": 1.34, "stable_charges": [0], "transition_levels": [], "formation_energy_with_fermi_level_at_valence_band_top_eV": {"0": 1.53}, "formation_energy_with_fermi_level_in_mid_gap_eV": 1.53, "growth_for_these_energies": {"favours_the_defect": "most", "chemical_potentials_from_elements_at_0_K_eV": {"N": -2.25, "P": -0.77}, "in_equilibrium_with": ["elemental Si", "solid Si₃N₄ from the Materials Project", "solid Ba₃Si₂P₄ (structure by analogy)"]}}, "structure": {"cell": {"a": 7.509, "c": 8.347}, "sites": [["Ba", "2a", 0, 0, 0], ["Ba", "2c", 0, 0.5, 0.0302], ["Si", "4e", 0.1671, 0.5, 0.6136], ["Si", "4e", 0.3347, 0.5, 0.3704], ["P", "8f", 0.2382, 0.257, 0.7578]], "relaxed_in": "r²SCAN", "starting_structure": "a guess, made by putting other elements into another crystal's structure, and relaxing or resizing it with learned potentials"}, "ground_state": {"method": "r²SCAN", "program": "our DFT code", "energy_above_hull_meV_per_atom": 0, "magnetic_order": "none"}, "notes_on_the_results": {"notes": ["Aligned by the mean electrostatic potential, HSE06's valence-band top lies 0.26 eV below r²SCAN's, and its conduction-band bottom 0.20 eV above r²SCAN's, whose gap is 0.87 eV with the supercell's settings. Unless it is said below, a deep level stays put while those edges move, so its depth changes by that edge's shift.", "The defect is neutral at every Fermi level, with no level in the gap.", "At a charge of 0, it has 2 Si at 1.75 Å, where P had 2 Si at 2.25 Å, and lies 0.4 Å off the site.", "With the Fermi level at the valence-band top, the formation energy is 3.91 eV at a charge of +2 and 4.41 eV at +1. By these runs those charges are never stable, and in a larger cell the defect may not keep them.", "The remaining notes are on the crystal's structure and ground state.", "At its size, the gap in r²SCAN is typically 20 to 40% too narrow, by our tests, and can be under half the real one."], "on_the_method": {"known_error": "This sort of defect wasn't checked systematically, but donors' levels deeper than 0.1 eV were 0.4 eV from measured ones on average, and anion vacancies' 0.6 eV; formation energies were 0.5 eV off for Schottky and Frenkel pairs, nearly all in halides, and a like calculation of neutral oxygen vacancies was 0.8 eV off."}}, "run_times": {"this_property": ["Our DFT code, r²SCAN single point (20 atoms, 3×3×3 k-mesh): 17 s on 4 vCPUs (Intel Xeon).", "Our DFT code, HSE06 single point with band energies (20 atoms, 32 k-points, bands at 2 k-points): 4.5 min on 16 vCPUs (Intel Xeon).", "Our DFT code, r²SCAN single point with band energies (20 atoms, 54 k-points, bands at 4 k-points): 25 s on 4 vCPUs (Intel Xeon).", "Our DFT code, r²SCAN DFPT Γ-point phonons, permittivity and Born charges with their ground state (20 atoms, 48 k-points, further k-points of its own for the field's response): 1.7 min on 16 vCPUs (AMD EPYC).", "pydefect, finite-size charge corrections, 15 runs: 2 to 3 s each on 4 vCPUs, summing to 32 s.", "Its runs, timed or not, include those on the perfect crystal, and any on an element, but not those behind its hull of competing phases."]}}